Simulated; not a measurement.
{"material": "amorphous Al₄₁B₃₇Mg₂₂ oxide", "family": "silicate glasses and oxynitrides", "design": {"base": "Al", "second": "Mg", "second_percent": 22, "third": "B", "third_percent": 37, "fourth": null, "fourth_percent": 0, "nitrogen": 0}, "nominal_atomic_percent": {"Al": 17.15, "B": 15.48, "Mg": 9.21, "O": 58.16}, "method": "The learned potential PET-MAD-S 1.6 cooled 6 melts of about 98 atoms (starting temperature 3300 to 3700 K) at 90 to 100 K/ps, with its pressure corrected to DFT's, to 45% of their starting temperature, and then to 300 K in a few ps. r²SCAN+rVV10 then relaxed each glass's atoms and volume at 0 K. Springs kept the hot anions from pairing. So fast a quench leaves more disorder than a real glass has, and the composition may really crystallise or unmix. VASP then calculated the cells in r²SCAN+rVV10 at one k-point, without spin. A learned potential proposes how the ions follow a strain or a field, and directions in which it slides are pinned. That can leave one cell's modulus a fifth too high. The moduli are Voigt's averages, an upper bound. Neighbours are counted within 1.32 times the cation's usual distance to its three nearest anions, and their means are over the cations. The mean bond length averages each kind of bond's median. The formation energy is from the elements' crystals and molecules, with no correction. The electrons' responses are plain r²SCAN's. The spectrum is of independent electrons on a finer mesh, with the empty bands raised by HSE06's shift. Tauc's line is fitted where α is 30,000 to 200,000 per cm, and no gap is given where it ends well below the cells' lowest transitions. The index is at 633 nm, from ε∞ in a finite field, with that spectrum's dispersion.", "check_against_measurements": {"summary": "Against measurements on dense films and bulk glasses of oxides and oxynitrides, this method's mean error, and its root-mean-square error in a change, were: density 1% low and 5% (45 cases); Young's modulus 18% low and 21% (29 cases); index 1% high and 3% (34 cases); dielectric constant κ 3% low and 37% (76 cases); Tauc gap 13% low and 23% (31 cases, and 1 with no value). Over amorphous materials of all sorts, they were 1% high and 2% for 50 bond lengths, and 1% high and 13% for 53 coordination numbers. No formation energy or thermal conductivity was compared.", "properties": {"density": {"bar": "met", "least_change_taken_as_resolved": "12%"}, "Young's modulus": {"bar": "missed, with an error in a change of 21% (23% among films), against a bar of 11% and 64% for predicting no change", "least_change_taken_as_resolved": "26%"}, "refractive index": {"bar": "missed, with an error in a change of 4.1% among films, against a bar of 3.5% and 19% for predicting no change", "least_change_taken_as_resolved": "7%"}, "dielectric constant κ": {"bar": "missed, with an error in a change of 37% (45% among films), against a bar of 15% and 90% for predicting no change", "least_change_taken_as_resolved": "57%"}, "Tauc gap": {"bar": "missed, with an error in a change of 23%, against a bar of 9% and 39% for predicting no change", "least_change_taken_as_resolved": "26%"}, "mean bond length": {"bar": "missed, with an error in a change of 2.7% among films, against a bar of 2% and 22% for predicting no change", "least_change_taken_as_resolved": "4%"}, "mean coordination number": {"bar": "missed, with an error in a change of 13% (15% among films), against a bar of 10% and 69% for predicting no change", "least_change_taken_as_resolved": "17%"}}}, "density_g_per_cm3": {"mean": 2.707, "standard_error": 0.032, "cells": 6}, "youngs_modulus_gpa": {"mean": 108.356, "standard_error": 3.242, "cells": 5}, "refractive_index": {"mean": 1.604, "standard_error": 0.009, "cells": 4}, "static_dielectric_constant": {"mean": 6.748, "standard_error": 0.336, "cells": 4}, "tauc_gap_ev": {"mean": 6.208, "standard_error": 0.128, "cells": 4}, "mean_coordination": {"mean": 4.106, "standard_error": 0.041, "cells": 6}, "mean_bond_length_angstrom": {"mean": 1.747, "standard_error": 0.004, "cells": 6}, "formation_energy_ev_per_atom": {"mean": -2.919, "standard_error": 0.006, "cells": 6}, "neighbours": {"Al": {"O": {"number": 4.426, "median_distance_angstrom": 1.788}}, "B": {"O": {"number": 3.11, "median_distance_angstrom": 1.379}}, "Mg": {"O": {"number": 5.185, "median_distance_angstrom": 2.053}}, "O": {"Al": {"number": 1.307, "median_distance_angstrom": 1.788}, "B": {"number": 0.827, "median_distance_angstrom": 1.379}, "Mg": {"number": 0.819, "median_distance_angstrom": 2.053}}}, "spectrum": {"note": "Near and below the gap it includes the defect states that so fast a quench leaves.", "photon_energy_ev": [5.2, 5.7, 6.2, 6.7, 7.2, 7.7, 8.2, 8.7, 9.2], "epsilon_2": [0.0, 0.007, 0.017, 0.065, 0.186, 0.331, 0.549, 0.806, 1.259]}, "notes_on_the_results": {"remarks": ["Cell 4 gave no elastic constants. They came out unstable, which this method's noise can cause.", "HSE06's highest filled and lowest empty levels at Γ, which may be a defect's, lie 5.78, 5.69, 5.96, 6.18 eV apart in the cells. It puts the six levels on each side of the gap 1.17 eV further apart, on average, than r²SCAN does.", "Tauc's line is fitted to the cells' mean r²SCAN spectrum of independent electrons, raised by that much, where α is 30,000 to 200,000 cm⁻¹. α first reaches 10,000 cm⁻¹ at 6.65 eV and 100,000 cm⁻¹ at 8.05 eV.", "The cells' own indices are 1.594, 1.595, 1.599, 1.629, and those cells' mean density is 2.715 g/cm³."]}, "run_times": ["melt and quench on the learned potential PET-MAD-S 1.6 (with VASP's single points, to correct its pressure), 6 runs (98 atoms): 2,607 to 5,682 s each on 4 vCPUs (AMD EPYC, Intel Xeon).", "r²SCAN+rVV10 relaxation in VASP, 6 runs (98 atoms): 142 to 637 s each on 16 vCPUs (AMD EPYC, Intel Xeon).", "r²SCAN response to a field in VASP, 4 runs (98 atoms): 345 to 731 s each on 16 vCPUs (AMD EPYC, Intel Xeon).", "r²SCAN+rVV10 force constants in VASP, 4 runs (98 atoms): 357 to 409 s each on 16 vCPUs (AMD EPYC, Intel Xeon).", "r²SCAN+rVV10 elastic constants in VASP, 5 runs (98 atoms): 498 to 904 s each on 16 vCPUs (AMD EPYC, Intel Xeon).", "HSE06 levels in VASP, 4 runs (98 atoms): 83 to 136 s each on 16 vCPUs (AMD EPYC, Intel Xeon).", "r²SCAN optical spectrum in VASP, 4 runs (98 atoms): 215 to 431 s each on 16 vCPUs (AMD EPYC).", "r²SCAN+rVV10 elastic constants in VASP, with no result: 383 s on 16 vCPUs (AMD EPYC)."]}